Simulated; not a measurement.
{"formula": "Ca(XeF2)4(AsF6)2", "space_group": "P2_1", "property": "electric field gradients and quadrupole couplings", "method": {"name": "r²SCAN+rVV10", "program": "dft", "known_error": "In our tests on 74 crystals, 83 quadrupole couplings of various elements lay typically 10% from the measured ones, and within 25% four times in five, though small ones can be far off."}, "notes": ["The gradients are for atoms at rest. Vzz is the tensor's principal value of largest size. A coupling is the size of eQVzz/h, for the isotope's tabulated quadrupole moment Q (Stone, IAEA, INDC(NDS)-0833, 2021). A site's number counts its element's sites in the structure's order.", "Spin–orbit coupling is left out, which can move the gradients at and beside Xe. In our tests it moved some heavy elements' by next to nothing, and Bi's in Bi₂Se₃ by over half.", "The remaining notes are on the crystal's structure and ground state.", "The gap of a halide in r²SCAN+rVV10 is typically 25 to 35% too narrow, by our tests.", "With spin–orbit coupling a gap in r²SCAN+rVV10 is usually too narrow, so it needn't be nearer the real one than the gap without."], "caution": "The crystal's structure or ground state is in some doubt; see the notes after the results.", "structure": {"cell": {"a": 8.16, "b": 14.756, "c": 8.323, "beta": 111.69}, "sites": [["Ca", "2a", 0.1465, 0.0032, 0.0857], ["As", "2a", 0.2045, 0.4288, 0.3516], ["As", "2a", 0.2959, 0.1775, 0.7958], ["Xe", "2a", 0.1489, 0.7264, 0.0334], ["Xe", "2a", 0.2712, 0.9144, 0.6015], ["Xe", "2a", 0.327, 0.4502, 0.8813], ["Xe", "2a", 0.5042, 0.1704, 0.4026], ["F", "2a", -0.0049, 0.4297, 0.175], ["F", "2a", 0.0797, 0.6016, 0.9258], ["F", "2a", 0.0891, 0.4194, 0.8841], ["F", "2a", 0.1315, 0.3364, 0.4322], ["F", "2a", 0.1185, 0.5015, 0.4635], ["F", "2a", 0.1277, 0.2554, 0.7535], ["F", "2a", 0.1692, 0.1, 0.8696], ["F", "2a", 0.2005, 0.1327, 0.591], ["F", "2a", 0.2257, 0.8477, 0.1431], ["F", "2a", 0.222, 0.9842, 0.377], ["F", "2a", 0.26, 0.1374, 0.2282], ["F", "2a", 0.2654, 0.5213, 0.2573], ["F", "2a", 0.2853, 0.3576, 0.2318], ["F", "2a", 0.3251, 0.8477, 0.8224], ["F", "2a", 0.2595, 0.7058, 0.4324], ["F", "2a", 0.4064, 0.4286, 0.5222], ["F", "2a", 0.423, 0.2517, 0.7289], ["F", "2a", 0.4372, 0.9886, 0.1257], ["F", "2a", 0.3922, 0.2189, 0.0047], ["F", "2a", 0.4613, 0.0957, 0.8443]], "relaxed_in": "r²SCAN+rVV10", "starting_structure": "a measured one from the Crystallography Open Database"}, "values": {"sites": {"Ca": {"Vzz_1e21_V_per_m2": -0.88, "asymmetry": 0.67, "isotope": "43Ca", "quadrupole_coupling_size_MHz": 0.864, "highest_NQR_line_MHz": 0.176}, "As1": {"Vzz_1e21_V_per_m2": 4.58, "asymmetry": 0.2, "Vzz_axis": "towards a neighbouring F", "isotope": "75As", "quadrupole_coupling_size_MHz": 34.4, "highest_NQR_line_MHz": 17.3}, "As2": {"Vzz_1e21_V_per_m2": 4.48, "asymmetry": 0.28, "Vzz_axis": "towards a neighbouring F", "isotope": "75As", "quadrupole_coupling_size_MHz": 33.7, "highest_NQR_line_MHz": 17.1}, "Xe1": {"Vzz_1e21_V_per_m2": 261, "asymmetry": 0.01, "isotope": "131Xe", "quadrupole_coupling_size_MHz": 719, "highest_NQR_line_MHz": 359}, "Xe2": {"Vzz_1e21_V_per_m2": 253, "asymmetry": 0.02, "isotope": "131Xe", "quadrupole_coupling_size_MHz": 696, "highest_NQR_line_MHz": 348}, "Xe3": {"Vzz_1e21_V_per_m2": 263, "asymmetry": 0.02, "isotope": "131Xe", "quadrupole_coupling_size_MHz": 726, "highest_NQR_line_MHz": 363}, "Xe4": {"Vzz_1e21_V_per_m2": 246, "asymmetry": 0.01, "isotope": "131Xe", "quadrupole_coupling_size_MHz": 678, "highest_NQR_line_MHz": 339}, "F1": {"Vzz_1e21_V_per_m2": 17.4, "asymmetry": 0.08}, "F2": {"Vzz_1e21_V_per_m2": 21.6, "asymmetry": 0.13}, "F3": {"Vzz_1e21_V_per_m2": 23.9, "asymmetry": 0.06}, "F4": {"Vzz_1e21_V_per_m2": 20.3, "asymmetry": 0.01}, "F5": {"Vzz_1e21_V_per_m2": 20.0, "asymmetry": 0.03}, "F6": {"Vzz_1e21_V_per_m2": 20.2, "asymmetry": 0.05}, "F7": {"Vzz_1e21_V_per_m2": 18.1, "asymmetry": 0.04}, "F8": {"Vzz_1e21_V_per_m2": 20.3, "asymmetry": 0.03}, "F9": {"Vzz_1e21_V_per_m2": 24.0, "asymmetry": 0.07}, "F10": {"Vzz_1e21_V_per_m2": 21.1, "asymmetry": 0.02}, "F11": {"Vzz_1e21_V_per_m2": 20.8, "asymmetry": 0.16}, "F12": {"Vzz_1e21_V_per_m2": 19.6, "asymmetry": 0.06}, "F13": {"Vzz_1e21_V_per_m2": 19.7, "asymmetry": 0.03}, "F14": {"Vzz_1e21_V_per_m2": 25.7, "asymmetry": 0.04}, "F15": {"Vzz_1e21_V_per_m2": 26.2, "asymmetry": 0.01}, "F16": {"Vzz_1e21_V_per_m2": 19.3, "asymmetry": 0.02}, "F17": {"Vzz_1e21_V_per_m2": 19.4, "asymmetry": 0.03}, "F18": {"Vzz_1e21_V_per_m2": 22.2, "asymmetry": 0.06}, "F19": {"Vzz_1e21_V_per_m2": 19.9, "asymmetry": 0.03}, "F20": {"Vzz_1e21_V_per_m2": 19.3, "asymmetry": 0.04}}}, "ground_state": {"method": "r²SCAN+rVV10", "program": "dft", "energy_above_hull_meV_per_atom": 9, "magnetic_order": "none"}, "notes_on_the_results": {"notes": ["By Löwdin's projections, As1's p orbital along the axis of Vzz holds 0.57 electrons, and the two across it 0.56 each on average; As2's p orbital along the axis of Vzz holds 0.56 electrons, and the two across it 0.56 each on average. These counts move charge from anions to cations, so they compare only between sites with like neighbours, and to about 0.03 electron. In our tests an imbalance of under 0.2 electron followed the gradient poorly.", "The remaining notes are on the crystal's structure and ground state.", "The crystal's relaxation moved far from the starting structure.", "Its volume ends 8% smaller than in the measured structure from which it began. The calculation leaves out thermal and zero-point expansion.", "The ground state's band edges weren't searched for again with spin–orbit coupling, so its gap with that may be too wide."]}, "run_times": {"this_property": ["r²SCAN+rVV10 single point with electric field gradients (54 atoms, 48 k-points): 1.9 min on 16 vCPUs (AMD EPYC).", "r²SCAN+rVV10 single point (54 atoms, 48 k-points): 1.9 min on 16 vCPUs (AMD EPYC).", "Together these used 61 vCPU-minutes."]}}